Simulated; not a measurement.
{"formula": "AlCrMoO6", "space_group": "P4_2nm", "property": "refractive index and optical absorption", "method": {"name": "r²SCAN+U by independent particles, moved to HSE06's gap, without excitons, local fields, phonons or spin–orbit coupling", "program": "dft", "known_error": "We have no test on magnets, and in our tests on 54 other crystals with direct gaps over 1.2 eV, it missed the refractive index measured below the gap by 3% on average."}, "notes": ["In a magnet one shift for all transitions is crude, and those within an ion's own shell, which colour many such crystals, are missing.", "The onsets share the error of HSE06's gap. In our tests on 44 magnetic insulators of 3d metals, HSE06 missed the measured gap, mostly an edge of absorption, by 0.7 eV on average, and was usually too wide.", "Coordinates of k are in the reciprocal axes of the conventional cell.", "The remaining notes are on the crystal's structure and ground state.", "In our tests on oxides, the gap in r²SCAN with a U missed measured ones by 0.5 eV on average, and was about as often too wide as too narrow.", "r²SCAN+U can choose the wrong magnetic order, or give one to a crystal that really has none."], "structure": {"cell": {"a": 4.533, "c": 8.722}, "sites": [["Al", "2a", 0, 0, 0], ["Cr", "2a", 0, 0, 0.3298], ["Mo", "2a", 0, 0, 0.663], ["O", "4c", 0.191, 0.191, 0.8325], ["O", "4c", 0.1969, 0.1969, 0.1598], ["O", "4c", 0.2025, 0.2025, 0.5061]], "relaxed_in": "r²SCAN+U (U = 1 eV on Cr and 2.7 eV on Mo)", "starting_structure": "a calculated one from the Alexandria database"}, "values": {"refractive_index_at_long_wavelengths": 2.47, "electronic_permittivity": 6.09, "refractive_index_at_589_nm": 2.71, "refractive_index_at_589_nm_by_polarisation": {"across c": 2.7, "along c": 2.72}, "birefringence_at_long_wavelengths": 0.096, "birefringence_at_589_nm": 0.029, "abbe_number": null, "onset_of_direct_absorption_at_1_per_μm_eV": 2.32, "onset_above_band_gap_eV": 0.06, "onset_of_direct_absorption_at_10_per_μm_eV": 3.02, "direct_absorption_at_589_nm_per_μm": 0, "efficiency_of_an_ideal_solar_cell_0.5_μm_thick_by_direct_absorption_percent": 15.4}, "ground_state": {"method": "r²SCAN+U", "program": "dft", "energy_above_hull_meV_per_atom": 33, "magnetic_order": "antiferromagnetic"}, "notes_on_the_results": {"notes": ["Every transition is moved up by 0.96 eV, which makes the least direct gap 2.32 eV, as in HSE06. The band gap in HSE06 is 2.26 eV, and without phonons nothing is absorbed between the two.", "The transition across r²SCAN+U's least direct gap, at a point near k = (0.43, 0.43, 0.44), is weak: its Kane energy 2|p|²/m is 0.05 eV, as a mean over polarisations (0.07 across c and 0.00 along c). No transition at that point up to 3.0 eV higher has a mean Kane energy of 1 eV.", "Some polarisation reaches 1 per μm at 2.32 eV, and at 2.70 eV all of them do, a spread of 0.38 eV. By axis, it is first reached at 2.32 eV across c and 2.70 eV along c.", "Up to 9 eV, the mean ε₂, smoothed, has peaks of 4.5 at 3.5 eV, 9.5 at 4.7 eV and 4.7 at 6.9 eV.", "The mean index rises by 0.1671 from 656 to 486 nm, for an Abbe number of 10.2, which doesn't count, since the crystal absorbs at or near those wavelengths.", "Sunlight (AM1.5G) offers 9.6 mA/cm² above the band gap of 2.26 eV, of which a film 500 nm thick on a mirror, with no reflection at its front, absorbs 8.5 by direct transitions. With only the radiative loss of a perfect absorber with that gap, a film's efficiency would be 15.4%."]}, "run_times": {"this_property": ["HSE06 single point with band energies (18 atoms, 75 k-points, bands at 8 k-points, spin-polarised): 1.9 min on 16 vCPUs (AMD EPYC).", "r²SCAN+U single point with independent-particle optics, 2 runs (18 atoms, 192 k-points, spin-polarised): 37 s (1 k-point for the optics, 43 empty bands) and 12 min (65 empty bands) on 16 vCPUs (AMD EPYC).", "Together these used 4.0 vCPU-hours."]}}